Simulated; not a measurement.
{"formula": "Li3In3RhO8", "space_group": "R-3m", "property": "magnetic ordering temperature, exchange couplings and magnons", "method": {"name": "r²SCAN fit to collinear orders' energies, with a classical Monte Carlo", "program": "The DFT code and UppASD 6.0.2", "known_error": "On insulators in our tests, it came within a quarter of the measured ordering temperature for 8 of 17, and was mostly too high."}, "notes": ["The couplings are from the energies of collinear orders, with the relaxed crystal held. 6 runs were made, in cells of up to 30 atoms. The k-meshes have 60 to 64 points.", "They are fitted to E = −Σ J e·e over pairs of unit vectors, so a positive J favours parallel spins. There are 3 couplings, out to 8.8 Å, which take in those of longer bonds. They have as many terms as there are energies, so nothing tests the fit.", "The Curie–Weiss temperature is much rougher than an ordering temperature, and can have the wrong sign where couplings compete.", "A coupling's neighbours are the number of such pairs that an atom of its first site has, on average.", "With the same couplings, quantum spins S would have mean-field and Curie–Weiss temperatures (S + 1)/S times as large as these classical ones.", "The remaining notes are on the crystal's structure and ground state.", "r²SCAN can choose the wrong magnetic order, or give one to a crystal that really has none."], "caution": "The crystal's structure or ground state is in some doubt; see the notes after the results.", "structure": {"cell": {"a": 6.332, "c": 14.633}, "sites": [["Li", "9d", 0.5, 0, 0.5], ["In", "9e", 0.5, 0, 0], ["Rh", "3a", 0, 0, 0], ["O", "6c", 0, 0, 0.2541], ["O", "18h", 0.1533, 0.8467, 0.0753]], "relaxed_in": "r²SCAN", "starting_structure": "a calculated one from the Alexandria database"}, "values": {"curie_temperature_K": 8.6, "mean_field_temperature_K": 11, "curie_weiss_temperature_K": 11, "model_keeps_the_order": true, "magnon_bandwidth_meV": 7.8, "spin_wave_stiffness_meV_Å2": 35, "exchange_stiffness_pJ_per_m": 0.08, "mean_spins_with_what_they_induce_μB": {"Rh": 1.0}, "chief_couplings": [{"pair": "Rh–Rh", "distance_Å": 6.1, "neighbours": 6, "J_meV": 0.21}, {"pair": "Rh–Rh", "distance_Å": 6.33, "neighbours": 6, "J_meV": 0.27}, {"pair": "Rh–Rh", "distance_Å": 8.79, "neighbours": 6, "J_meV": -0.02}]}, "ground_state": {"method": "r²SCAN", "program": "dft", "energy_above_hull_meV_per_atom": 63, "magnetic_order": "ferromagnetic"}, "notes_on_the_results": {"notes": ["All of one atom's couplings add up to: Rh +2.82 meV.", "In the model this order is stable against every small turn, so no spiral, canting or other order lies lower.", "The magnons are from linear spin-wave theory without anisotropy. Their stiffness is the geometric mean of three principal values that run from 28 to 39 meV Å².", "The remaining notes are on the crystal's structure and ground state.", "Without a U, the gap in r²SCAN of a compound with moments on an open d shell can be several times too narrow.", "The ground state leaves out spin–orbit coupling, which is strong on Rh, and can change or remove the moments, and with them the order and any gap."]}, "run_times": {"this_property": ["r²SCAN single point, 6 runs (30 atoms, spin-polarised): from 10 s to 24 s (both of those: 64 k-points) on 16 vCPUs (Intel Xeon), summing to 98 s.", "UppASD, classical Heisenberg Monte Carlo temperature scan with the model's ground state and spin waves (1 spin and 9 couplings per cell, supercells of some thousands of spins): 18 s on 16 vCPUs (AMD EPYC).", "Together these used 31 vCPU-minutes."]}}